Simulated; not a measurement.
{"formula": "YbIr2", "space_group": "Fd-3m", "property": "a calculation that gave no result", "of": {"calculation": "a slab", "settings": {"faces": 3, "most_electrons": 2100, "hybrid_electrons": 1200, "states": true, "thickness": 12, "hybrid": false}, "face": "(1 0 0)", "cut": "2 of 2"}, "method": {"name": "a slab, for the crystal as relaxed in r²SCAN", "program": "dft"}, "notes": ["The remaining notes are on the crystal's structure and ground state.", "r²SCAN binds trivalent Yb too weakly, by about 0.6 eV for each Yb atom beyond its usual error, and divalent YbCl₂ by 0.4, in our tests against measurement. It also puts Yb's filled 4f levels too high, which narrows the gap of a compound of divalent Yb or closes it."], "caution": "Some of these results are doubtful; see the notes after them.", "structure": {"origin_choice": 2, "cell": {"a": 7.498}, "sites": [["Yb", "8a", 0.125, 0.125, 0.125], ["Ir", "16d", 0.5, 0.5, 0.5]], "relaxed_in": "r²SCAN", "starting_structure": "a measured one from the Crystallography Open Database"}, "ground_state": {"method": "r²SCAN", "program": "dft", "energy_above_hull_meV_per_atom": 0, "magnetic_order": "antiferromagnetic"}, "notes_on_the_results": {"notes": ["Those differ slightly, which adds to the error of any difference between the runs, and can by itself fail a check.", "The slab of (1 0 0) gave no values. A run needed more time or memory than it was given.", "The remaining notes are on the crystal's structure and ground state.", "DFT often gives a metal weak moments that the real one lacks, so this one's may not be real.", "Spin–orbit coupling takes the ground state's density of states at the Fermi level from 1.95 to 2.89 per eV per atom. So large a change may come from a sharp peak, and is then unreliable.", "Spin–orbit coupling takes the ground state's largest spin moment from 0.43 to 0.23 μB."]}, "run_times": {"this_calculation": ["The learned potential PET-OMat, first guess at the structure, which DFT may not use (12 atoms): 11 s on 4 vCPUs (AMD EPYC).", "The learned potential PET-OMat, screening and relaxations of candidate slabs, 3 runs (at most 96 atoms): from 57 s (1 face) to 2.5 min (7 faces) on 16 vCPUs (AMD EPYC), summing to 4.5 min.", "r²SCAN relaxation in a fixed cell, 2 runs (36 atoms, 28 k-points, spin-polarised, cell with vacuum): 7.8 min (6 steps) and 15 min (7 steps) on 16 vCPUs (AMD EPYC).", "r²SCAN single point, 5 runs (spin-polarised): from 2.9 min (12 atoms, 990 k-points) to 21 min (36 atoms, 66 k-points, cell with vacuum) on 16 vCPUs (AMD EPYC), summing to 37 min.", "r²SCAN relaxation in a fixed cell, with its SCF unconverged, 7 runs (spin-polarised, cell with vacuum): from 9.0 min (24 atoms, 49 k-points) to 5.0 h (72 atoms, 21 k-points) on 16 vCPUs (AMD EPYC), summing to 15 h.", "r²SCAN relaxation in a fixed cell, out of memory, 3 runs (spin-polarised, cell with vacuum): from 6 s (72 atoms, 21 k-points) to 9 s (48 atoms, 28 k-points) on 32 vCPUs (AMD EPYC), summing to 22 s.", "r²SCAN relaxation in a fixed cell, unfinished (72 atoms, 21 k-points, spin-polarised, cell with vacuum): 5.2 h on 16 vCPUs (AMD EPYC).", "r²SCAN relaxation in a fixed cell, unfinished (36 atoms, 28 k-points, spin-polarised, cell with vacuum): 5.0 h on 32 vCPUs (AMD EPYC).", "r²SCAN relaxation in a fixed cell (24 atoms, 49 k-points, spin-polarised, cell with vacuum, 6 steps): 70 min on 16 vCPUs (AMD EPYC).", "r²SCAN single point, with its SCF unconverged (24 atoms, 121 k-points, spin-polarised, cell with vacuum): 16 min on 16 vCPUs (AMD EPYC).", "r²SCAN single point (24 atoms, 121 k-points, spin-polarised, cell with vacuum): 38 min on 32 vCPUs (Intel Xeon).", "Together these used 551 vCPU-hours."]}}